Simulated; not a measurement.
{"formula": "TiTa4S8", "space_group": "P6_3/mmc", "property": "relaxed structure and formation energy", "method": {"name": "r²SCAN", "program": "dft", "known_error": "On compounds other than oxides and halides in our tests, it missed measured formation enthalpies by 0.06 eV per atom and volumes by 1.6% on average. Its competing phases and elements may have used any of our builds. Put on one zero, their energies agreed within 0.13 meV per atom in nine of ten, but about one magnetic run in fifty ended in another state."}, "notes": ["A learned potential took the relaxation's first steps, and DFT finished it. No distortion of lower symmetry was looked for, except any that an order of spins or orbitals brings, so the crystal may be unstable against one.", "The values with spin–orbit coupling rest on a further run, with no atom moved and the spins started along c. All the others leave it out.", "The hull is built from a list of measured and predicted phases of these elements, in the same method. Most of those were relaxed by a learned potential and then loosely by DFT, which in a few left the potential's cell as it was.", "In our tests the cohesive energies of 22 transition metals missed by 0.4 eV per atom on average, and a compound carries its elements' errors in proportion.", "The states at the Fermi level are averaged over about 0.1 eV.", "A label such as Ta1 counts that element's sites, in the structure's order.", "The formation energy is relative to ω-Ti (lower in r²SCAN than its usual form), bcc Ta and orthorhombic S₈.", "Our list of phases has no other structure of this formula, so none was compared.", "Without a U, r²SCAN can turn an insulating sulfide or selenide with moments into a metal, as r²SCAN did GaV₄S₈ in our tests, though most such metals had no gap in HSE06 either.", "r²SCAN can give a metal moments that are too large, or that the real one lacks, and can choose the wrong order."], "caution": "Some of these results are doubtful; see the notes after them.", "values": {"formation_energy_eV_per_atom": -1.376, "energy_above_hull_meV_per_atom": 0, "cohesive_energy_eV_per_atom": 6.0, "band_gap_eV": 0.0, "states_at_fermi_level_per_eV_per_atom": 0.33, "unenhanced_sommerfeld_coefficient_mJ_per_K2_per_mol_of_atoms": 0.77, "density_g_per_cm3": 7.17, "volume_Å3_per_atom": 18.32, "magnetic_order": "antiferromagnetic", "kind_of_order_is_decided_in_this_method": true, "net_moment_μB_per_formula_unit": 0.0, "formation_energy_with_spin_orbit_eV_per_atom": -1.37, "band_gap_with_spin_orbit_eV": 0.0, "states_at_fermi_level_with_spin_orbit_per_eV_per_atom": 0.32, "dimensions_of_bonding": 3, "is_polar": false, "nearest_neighbours_Å": {"Ta–S": 2.44, "Ti–S": 2.47}, "neighbours": {"Ti": "6 S at 2.47 Å and 2 Ta at 3.12 Å [TiS₆ octahedron, angles 85 to 95°]", "Ta1": "6 S at 2.48 Å, 2 Ti at 3.12 Å and 6 Ta at 3.32 Å [TaS₆ trigonal prism]", "Ta2": "6 S (2 at 2.44 and 4 at 2.50 Å) and 6 Ta (2 at 3.22, 2 at 3.32 and 2 at 3.42 Å) [TaS₆ trigonal prism]", "S1": "3 Ta at 2.44 Å", "S2": "1 Ti at 2.47 Å and 3 Ta (1 at 2.48 and 2 at 2.50 Å)"}, "lowest_mixture_of_other_formulas": [{"formula": "TiTa3S6", "space_group": "P6_322", "share_of_atoms": 0.769, "formation_energy_eV_per_atom": -1.408, "structure_is_by_analogy": true}, {"formula": "TaS2", "space_group": "P6_3/mmc", "share_of_atoms": 0.231, "formation_energy_eV_per_atom": -1.2, "structure_is_from": "the Materials Project"}], "energy_above_that_mixture_meV_per_atom": -16}, "structure": {"cell": {"a": 6.641, "c": 12.47}, "sites": [["Ti", "2a", 0, 0, 0], ["Ta", "2b", 0, 0, 0.25], ["Ta", "6h", 0.4949, 0.9898, 0.25], ["S", "4f", "1/3", "2/3", 0.1227], ["S", "12k", 0.167, 0.334, 0.6243]], "relaxed_in": "r²SCAN", "before_relaxation": {"source": "a guess, made by putting other elements into another crystal's structure, and relaxing or resizing it with learned potentials", "space_group": "P6_3/mmc", "cell": {"a": 6.676, "c": 12.398}, "sites": [["Ti", "2a", 0, 0, 0], ["Ta", "2b", 0, 0, 0.25], ["Ta", "6h", 0.4942, 0.9884, 0.25], ["S", "4f", "1/3", "2/3", 0.1231], ["S", "12k", 0.167, 0.334, 0.6234]]}}, "notes_on_the_results": {"notes": ["Through its 6 S, Ti shares faces with 2 Ta, and corners with 12 Ta. Through its 6 S, Ta1 shares faces with 2 Ti, and edges with 6 Ta. Through its 6 S, Ta2 shares edges with 6 Ta, and corners with 4 Ti.", "The relaxed crystal is itself among the listed phases, one built by analogy with a form of TiNb₄S₈.", "The starting structure's symmetry leaves electrons in a partly filled degenerate level, so strains that split it were tried too, and led to this state.", "A distortion to a lower symmetry shifts atoms by up to 0.01 Å, which is averaged out in the structure that is given."]}, "run_times": {"relaxation_and_ground_state": ["The learned potential PET-MAD, first guess at the structure, which DFT may not use (26 atoms): 10 s on 4 vCPUs (AMD EPYC).", "r²SCAN single point, 3 runs (26 atoms, 32 k-points, spin-polarised): from 28 s (light settings) to 38 s on 4 vCPUs (AMD EPYC), summing to 94 s.", "r²SCAN single point, 7 runs (spin-polarised): from 16 s (26 atoms, 108 k-points, light settings) to 64 s (52 atoms, 54 k-points, light settings) on 16 vCPUs, summing to 4.0 min.", "r²SCAN relaxation (26 atoms, 108 k-points, spin-polarised, 6 steps): 2.0 min on 16 vCPUs (AMD EPYC).", "r²SCAN single point, 3 runs (26 atoms, light settings): from 11 s (81 k-points) to 31 s (32 k-points, spin-polarised) on 4 vCPUs (AMD EPYC), summing to 70 s.", "r²SCAN single point, 14 runs (spin-polarised): from 15 s (26 atoms, 81 k-points, light settings) to 2.8 min (52 atoms, 128 k-points) on 16 vCPUs, summing to 13 min.", "r²SCAN relaxation, 8 runs (spin-polarised): from 49 s (26 atoms, 108 k-points, 7 steps) to 2.1 min (52 atoms, 48 k-points, 6 steps) on 16 vCPUs (AMD EPYC), summing to 10 min.", "r²SCAN single point with band energies (26 atoms, 256 k-points, bands at 164 k-points, spin-polarised): 2.0 min on 16 vCPUs (AMD EPYC).", "r²SCAN single point with density of states (26 atoms, 63 k-points, 504-point k-mesh for the density of states, spin-polarised): 45 s on 16 vCPUs (AMD EPYC).", "r²SCAN+SOC single point with density of states (26 atoms, 63 k-points, 504-point k-mesh for the density of states): 1.9 min on 16 vCPUs (AMD EPYC).", "Together these used 9.4 vCPU-hours."]}}